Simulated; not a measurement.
{"property": "core-level binding energies and their shifts (XPS)", "surface": "Si(100)-(2×1), with one H on each dimer atom", "species": "Al(NMe2)3 (tris(dimethylamido)aluminium), after a reaction on the surface. It has become C6H19AlN3 (with H from the slab, bonded to the surface's Si). Within the slab 1 Si–H bond opened.", "structure_from": "r²SCAN+rVV10 in our DFT code relaxed it, after a search with a learned potential. That search was for the whole adsorbate and met this product on the way, so other products may lie lower, and the barrier to it wasn't calculated. In that functional it lies at -1.45 eV from the clean slab and the free adsorbate.", "series": ["Core levels of the products of the adsorption of compounds of Al on Si(100)-(2×1), with one H on each dimer atom, changing the ligands", "Core levels of the products of the adsorption of Al(NMe2)3 on the metals, nitrides and oxides that meet in selective deposition, changing the surface", "Core levels of the products of the adsorption of Al(NMe2)3 on Si(100), changing how the surface is ended"], "slab": "The slab was cut from the bulk crystal, with 7 atomic layers and an H-capped back. The lowest 2 layers and their H are held. Here its cell has 56 Si, 42 H, Al, 6 C and 3 N in all, on 1.18 nm², which makes 0.85 of the added species per nm². This is the flat monohydride, whereas a wafer that was last cleaned in HF is rougher and richer in H.", "definition": "A binding energy is the energy that takes one electron out of that atom's core shell, with the other electrons relaxed and the nuclei held, as in the main line of an X-ray photoelectron spectrum (XPS). It counts from the clean face's vacuum level, with the substrate's own lines held where they are on the clean face, as spectra are aligned in practice. A measured spectrum counts from the sample's Fermi level, and so lies several eV lower, so it's the distances between the lines here, the substrate's included, that compare with one. A shift is this line less the other, so that a positive one is a higher binding energy. Its initial-state part is the change in the depth of the shell's Kohn–Sham level without a hole, and its final-state part is the rest, which is negative where the hole is better screened. Satellites, multiplets and vibrations are left out.", "method": "Plane-wave PAW DFT in VASP 6.6.1, in r²SCAN, HSE06 and PBEsol, all on that one structure, with a cutoff of 450 eV, real-space projectors, Gaussian smearing of 0.05 eV, a shifted 2×2 mesh, and the Coulomb kernel cut off across the vacuum. The PAW files are Si_GW, H, Al_GW, C and N_GW. Each energy is the difference of two self-consistent total energies, with and without the hole (ΔSCF). The hole is spherical and has no spin, and the rest of the core is frozen. The runs have no spin. The electron leaves the slab. Our own classical correction turns the thin slab, with a hole in every cell, into a thick solid with one hole. It treats the hole as a charge in a layered dielectric (after Komsa and Pasquarello, Phys. Rev. Lett. 110, 095505, 2013), whose permittivity is the slab's own answer to a field in r²SCAN. With a hole the bands' fillings are held, with few or no empty bands, so VASP's warnings of too few bands and of their order are expected. The energy is minimised until a step gains under 3 meV, or for at most 16 steps (twice, if those still gain over 30), in PBEsol from the ground state's orbitals, and then in each other functional from the last one's. That aims at the state which grows out of the ground state, though where the hole pulls an empty level down, electrons can drift into it. HSE06 took one point of that mesh, plus r²SCAN's change from there to the whole mesh. Charges are Bader's, from critic2, and count the hole's own. They're only a rough guide to a shift, since a hole makes its atom's basin swell, and the border between two atoms of one element moves easily. So a species' gain of Bader electrons overstates what the hole draws from the slab, most of all where its atom is bonded to the surface. A bond here is a distance within about 0.4 Å of the sum of two covalent radii. For H that is 0.3 Å, so a line's fragment may be named without an H that bridges to the surface.", "scale": "The calculation gives only differences, so each functional is made to match one measured line of each element, which no shift depends on: Al 2p3/2 at 72.7 eV from the Fermi level in aluminium (as given by Preobrajenski et al., 2021), with HSE06 made to match r²SCAN on AlCl3 gas instead; N 1s at 405.52 eV in NH3 gas (as given by Jana and Herbert, 2023); C 1s at 290.84 eV in CH4 gas (as given by Wang and Chong, 2025); Si 2p3/2 at 107.1 eV in SiH4 gas (our estimate from the 107.3 eV that Ozaki et al., 2016 give for Si 2p, which we take for the doublet's centre). ", "known_errors": "Our lab check was on bare and ended faces of Si, Ge, diamond and SiC, small organic molecules on Si and Ge, and bare III–V faces. r²SCAN missed 31 measured shifts between two lines of one element in one sample by 0.12 eV on average, or 25% of their mean size (HSE06 by 0.12 eV and PBEsol by 0.14 eV), and by 0.6 at most, and had the right sign in 24 of the 25 of 0.2 eV or more. It missed 6 distances between lines of unlike elements by 0.17 eV on average, or 0.06% (HSE06 by 0.16 eV and PBEsol by 0.24 eV), and by 0.3 at most. In a change of those from one species or surface to another it missed by 0.23 eV, or 25% of the changes' mean size. That met our own marks. It had no case like this one, with such a species on this sort of substrate, so these values' errors may be larger. The scale of Al is set in a metallic crystal, and carries over to other materials less well. On such scales r²SCAN's binding energies of gases were off from measurements by -0.1 to +0.1 eV for Sn, -1.2 to -0.3 eV for Ti, -1.1 to -0.3 eV for Cr, +0.3 to +0.4 eV for Fe and +0.2 to +0.9 eV for Co (at most 0.3%), and no other element was tested. A distance between such a line and another element's has that error too, and shifts between like compounds should be surer. On the molecules by which we chose the PAW files, r²SCAN's shifts differed on average from those of all-electron PySCF, whose whole core relaxes, by 0.15 eV for Al (6%; 6 molecules; 0.09 eV in the final-state part alone), 0.04 eV for N (1%; 8 molecules; 0.02 eV in the final-state part alone), 0.05 eV for C (1%; 10 molecules; 0.03 eV in the final-state part alone) and 0.18 eV for Si (7%; 6 molecules; 0.11 eV in the final-state part alone). In tests on a few insulators and semiconductors, a line moved by 0.03 eV on average and 0.16 at most with the holes twice as far apart, at the same coverage (21 holes, in PBEsol); by 0.03 eV on average and 0.10 at most with a thicker slab (9 holes, in PBEsol); by 0.01 eV on average and 0.08 at most with a finer k-mesh (15 holes, in PBEsol); by 0.03 eV on average and 0.13 at most with a cutoff of 600 eV and exact projectors (9 holes, in r²SCAN). No shift of a surface species from a free molecule was checked against measurements, and such a one also has the error of the face's vacuum level. The lines are for this coverage, and include the field of the species in the other cells. In three PBEsol tests outside metals, a quarter of the coverage moved a line by 0.14 to 0.37 eV, or 14 to 27% of the species' change to the vacuum level. A line also depends on its structure: bonds 0.02 Å shorter moved one molecule's Hf 4f by 0.22 eV.", "substrate": {"about": "Its own lines are of a hole on one atom near the clean slab's middle, which is only 4 Å under its outermost atoms, moved by their initial-state shifts to the mean of that element's atoms there.", "binding_energy_eV": {"Si 2p3/2": {"r²SCAN": 103.85, "HSE06": 103.91, "PBEsol": 103.99}}, "standard_deviation_of_those_atoms'_levels_in_r²SCAN_eV": {"Si": 0.17}, "electronic_permittivity_in_the_slab's_middle_in_r²SCAN": 11.4, "change_of_the_vacuum_level_from_the_clean_face's_in_r²SCAN_eV": -0.71}, "lines": [{"line": "Al 2p3/2", "atom": "Al1", "which_is": "Al in C6H19AlN3, bonded to 3 N, and to Si of the surface", "atoms_like_it_with_itself": 1, "bond_lengths_ang": {"N": [1.8, 1.81, 2.02], "surface Si": [2.49]}, "height_over_the_clean_face's_outermost_heavy_atom_ang": 2.6, "binding_energy_eV": {"r²SCAN": 77.51, "HSE06": 77.46, "PBEsol": 77.41}, "shifts": [{"from": "free Al(NMe2)3's Al bonded to 3 N", "eV": {"r²SCAN": -1.16, "HSE06": -1.22, "PBEsol": -1.15}, "initial-state_part_in_r²SCAN_eV": 0.62, "final-state_part_in_r²SCAN_eV": -1.78}], "in_r²SCAN": {"bader_charge_without_and_with_the_hole_e": [2.31, 1.96], "species'_gain_of_bader_electrons_with_the_hole": 0.91, "correction_for_the_hole's_images_already_included_eV": 2.99}}, {"line": "N 1s", "atom": "N2", "which_is": "N in C6H19AlN3, bonded to H, 2 C and Al", "atoms_like_it_with_itself": 1, "bond_lengths_ang": {"H": [1.02], "C": [1.48, 1.48], "Al": [2.02]}, "height_over_the_clean_face's_outermost_heavy_atom_ang": 3.0, "binding_energy_eV": {"r²SCAN": 405.54, "HSE06": 405.58, "PBEsol": 405.54}, "shifts": [{"from": "free Al(NMe2)3's N bonded to 2 C and Al", "eV": {"r²SCAN": 2.11, "HSE06": 2.13, "PBEsol": 1.95}, "initial-state_part_in_r²SCAN_eV": 3.17, "final-state_part_in_r²SCAN_eV": -1.06}], "in_r²SCAN": {"bader_charge_without_and_with_the_hole_e": [-1.31, -1.28], "species'_gain_of_bader_electrons_with_the_hole": 0.17, "correction_for_the_hole's_images_already_included_eV": 3.08}}, {"line": "C 1s", "atom": "C3", "which_is": "C in C6H19AlN3, bonded to 3 H and N", "atoms_like_it_with_itself": 4, "bond_lengths_ang": {"H": [1.09, 1.1, 1.1], "N": [1.45]}, "height_over_the_clean_face's_outermost_heavy_atom_ang": 3.9, "binding_energy_eV": {"r²SCAN": 290.19, "HSE06": 290.18, "PBEsol": 290.15}, "shifts": [{"from": "free Al(NMe2)3's C bonded to 3 H and N", "eV": {"r²SCAN": -0.86, "HSE06": -0.88, "PBEsol": -0.89}, "initial-state_part_in_r²SCAN_eV": 0.35, "final-state_part_in_r²SCAN_eV": -1.21}], "in_r²SCAN": {"bader_charge_without_and_with_the_hole_e": [0.42, -0.74], "species'_gain_of_bader_electrons_with_the_hole": 0.12, "range_of_the_like_atoms'_initial-state_shifts_from_this_one_eV": [-0.05, 0.19], "correction_for_the_hole's_images_already_included_eV": 3.26}}, {"line": "C 1s", "atom": "C4", "which_is": "C in C6H19AlN3, bonded to 3 H and N", "atoms_like_it_with_itself": 2, "bond_lengths_ang": {"H": [1.09, 1.09, 1.09], "N": [1.48]}, "height_over_the_clean_face's_outermost_heavy_atom_ang": 2.4, "binding_energy_eV": {"r²SCAN": 290.95, "HSE06": 290.97, "PBEsol": 290.84}, "shifts": [{"from": "free Al(NMe2)3's C bonded to 3 H and N", "eV": {"r²SCAN": -0.09, "HSE06": -0.09, "PBEsol": -0.2}, "initial-state_part_in_r²SCAN_eV": 1.41, "final-state_part_in_r²SCAN_eV": -1.5}], "in_r²SCAN": {"bader_charge_without_and_with_the_hole_e": [0.25, -0.83], "species'_gain_of_bader_electrons_with_the_hole": 0.12, "range_of_the_like_atoms'_initial-state_shifts_from_this_one_eV": [0.0, 0.13], "correction_for_the_hole's_images_already_included_eV": 2.99}}, {"line": "N 1s", "atom": "N5", "which_is": "N in C6H19AlN3, bonded to 2 C and Al", "atoms_like_it_with_itself": 2, "bond_lengths_ang": {"C": [1.44, 1.45], "Al": [1.81]}, "height_over_the_clean_face's_outermost_heavy_atom_ang": 3.6, "binding_energy_eV": {"r²SCAN": 402.33, "HSE06": 402.32, "PBEsol": 402.48}, "shifts": [{"from": "free Al(NMe2)3's N bonded to 2 C and Al", "eV": {"r²SCAN": -1.1, "HSE06": -1.12, "PBEsol": -1.11}, "initial-state_part_in_r²SCAN_eV": 0.16, "final-state_part_in_r²SCAN_eV": -1.26}], "in_r²SCAN": {"bader_charge_without_and_with_the_hole_e": [-1.49, -1.29], "species'_gain_of_bader_electrons_with_the_hole": 0.16, "correction_for_the_hole's_images_already_included_eV": 3.19}}, {"line": "Si 2p3/2", "atom": "Si6", "which_is": "surface Si bonded to 3 Si, and to Al of the species", "atoms_like_it_with_itself": 1, "bond_lengths_ang": {"Si": [2.37, 2.37, 2.42], "species Al": [2.49]}, "height_over_the_clean_face's_outermost_heavy_atom_ang": 0.1, "binding_energy_eV": {"r²SCAN": 103.51, "HSE06": 103.6, "PBEsol": 103.69}, "shifts": [{"from": "the substrate's own line", "eV": {"r²SCAN": -0.34, "HSE06": -0.31, "PBEsol": -0.3}, "initial-state_part_in_r²SCAN_eV": -0.43, "final-state_part_in_r²SCAN_eV": 0.09}], "in_r²SCAN": {"bader_charge_without_and_with_the_hole_e": [-0.34, -1.48], "correction_for_the_hole's_images_already_included_eV": 2.62}}], "agreement_of_the_functionals": {"shifts_whose_sign_they_agree_on": 5, "shifts_whose_sign_they_disagree_on": 0, "other_shifts_within_0.1_eV_of_zero_in_one_or_more": 1, "their_mean_span": "0.08 eV, or 8% of the shifts' mean size"}, "clean_face's_top_atoms'_binding_energies_in_r²SCAN_eV": ["Si bonded to H and 3 Si, 0.0 Å deep: 104.12", "Si bonded to 4 Si, 1.2 Å deep: 103.87"], "structure": {"about": "In Å, with z along the outward normal. The atoms with lines are numbered, and the rest of the species and the slab's nearest atoms follow.", "cell_ang": [[10.872, 0.0, 0.0], [0.0, 10.872, 0.0], [0.0, 0.0, 25.0]], "atoms": ["Al1 0.00 0.00 0.00", "N2 -1.85 -0.67 0.45", "C3 2.39 -0.74 1.35", "C4 -2.89 0.16 -0.21", "N5 1.04 -1.11 0.99", "Si6 0.19 -0.36 -2.46", "H -1.97 -1.62 0.10", "C 0.80 -2.51 1.22", "H 0.81 -2.76 2.29", "H -0.17 -2.83 0.83", "H 1.55 -3.15 0.74", "H 2.58 0.32 1.12", "H 3.14 -1.33 0.81", "H 2.58 -0.89 2.43", "C -2.06 -0.69 1.92", "H -3.07 -1.03 2.16", "H -1.93 0.32 2.29", "H -1.33 -1.34 2.38", "H -2.78 1.18 0.14", "H -2.74 0.13 -1.29", "H -3.89 -0.21 0.03", "C -0.24 2.87 -0.29", "N 0.06 1.72 0.53", "C 0.44 2.12 1.87", "H -0.49 2.57 -1.31", "H 0.61 3.57 -0.35", "H -1.10 3.45 0.09", "H 0.66 1.25 2.48", "H -0.36 2.69 2.37", "H 1.33 2.76 1.87", "H -2.91 -2.76 -1.21", "H 2.36 -2.49 -1.25", "H -3.20 -7.84 -1.19", "H 2.60 2.70 -1.18", "Si 1.12 1.38 -3.78", "Si -1.54 -1.28 -3.78", "H -5.89 0.26 -1.20", "Si 1.90 -2.06 -2.61", "H -0.44 -5.13 -1.18", "Si -2.51 -3.10 -2.62", "Si -1.73 -6.59 -3.80", "Si -4.45 -9.31 -3.81", "Si -3.55 -7.50 -2.60", "Si 2.92 2.33 -2.59"]}, "run_times": ["the ground state of a slab in VASP, in PBEsol and then r²SCAN, with its answer to a field (108 atoms): 610 s on 16 vCPUs (AMD EPYC).", "the ground state of a slab in VASP, in PBEsol and then r²SCAN and then HSE06 (108 atoms): 823 s on 16 vCPUs (AMD EPYC).", "a core hole of a slab in VASP, in PBEsol and then r²SCAN, 6 runs (108 atoms): 229 to 394 s each on 16 vCPUs (AMD EPYC).", "a core hole of a slab in VASP, in PBEsol and then r²SCAN and then HSE06, 6 runs (108 atoms): 310 to 783 s each on 16 vCPUs (AMD EPYC, Intel Xeon)."]}